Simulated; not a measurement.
{"formula": "K2PaOsO6", "space_group": "Fm-3m", "property": "effective masses", "method": {"name": "r²SCAN without spin–orbit coupling or phonons, as the bare bands' conductivity masses, averaged over each edge's carriers at 300 K", "program": "The DFT code and BoltzTraP2 26.3.1", "known_error": "We have no test on magnets or on f bands, whose masses depend strongly on the functional."}, "notes": ["The distance to the next band is the least at one k-point, among the states within 0.1 eV of the edge.", "The masses are averaged over magnetic domains.", "The moments are held in their order, which a real crystal may have lost at 300 K. Another order, even of nearly the same energy, can halve or double a heavy mass.", "In reality an actinide's 5f bands are much changed by spin–orbit coupling and by correlation, which are left out, so the figures for any edge that is made of them are only a rough guide.", "The remaining notes are on the crystal's structure and ground state.", "Few compounds of Pa have been made, so a missing competing phase is likelier than usual.", "The magnetic orders were compared without spin–orbit coupling, which is strong on Os, and can change which is lowest.", "r²SCAN can choose the wrong magnetic order, or give one to a crystal that really has none."], "caution": "Some of these results are doubtful; see the notes after them.", "structure": {"cell": {"a": 8.259}, "sites": [["K", "8c", 0.25, 0.25, 0.25], ["Pa", "4a", 0, 0, 0], ["Os", "4b", 0.5, 0.5, 0.5], ["O", "24e", 0.2628, 0, 0]], "relaxed_in": "r²SCAN", "starting_structure": "a calculated one from the Alexandria database"}, "values": {"electron_mass_mₑ": 1.1, "electron_density_of_states_mass_mₑ": 2.3, "effective_density_of_conduction_states_at_300_K_per_cm3": 8.6e+19, "distance_to_the_next_conduction_band_of_its_spin_eV": 0.44, "hole_mass_mₑ": 1.2, "hole_density_of_states_mass_mₑ": 2.5, "effective_density_of_valence_states_at_300_K_per_cm3": 1e+20, "distance_to_the_next_valence_band_of_its_spin_eV": 0.47}, "ground_state": {"method": "r²SCAN", "program": "dft", "energy_above_hull_meV_per_atom": 0, "magnetic_order": "antiferromagnetic"}, "notes_on_the_results": {"notes": ["The gap of these bands, 0.52 eV, is well under HSE06's, 1.64, but HSE06 can overstate the gaps of such compounds, so either may be the nearer.", "The real crystal may be a metal, without these band edges.", "The magnetic cell is twice as large as the crystal's primitive cell. That folds the bands, so the next band can be the same one, brought from another wavevector.", "The remaining notes are on the crystal's structure and ground state.", "Without a U, the gap in r²SCAN of a compound with moments on an open d shell can be several times too narrow."]}, "run_times": {"this_property": ["r²SCAN single point with band energies, 6 runs (20 atoms, 150 k-points, spin-polarised): from 15 s (bands at 1 k-point) to 67 s (bands at 320 k-points) on 16 vCPUs (Intel Xeon), summing to 4.3 min.", "BoltzTraP2, band interpolation and Boltzmann transport (20 atoms, 6 bands, 385 irreducible k-points): 3 s on 4 vCPUs (AMD EPYC).", "Together these used 68 vCPU-minutes."]}}